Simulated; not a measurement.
{"formula": "Ca5Au4In", "space_group": "P4/mmm", "property": "relaxed structure and formation energy", "method": {"name": "r²SCAN", "program": "dft", "known_error": "On alloys and other crystals with few anions or none in our tests, it missed measured formation enthalpies by 0.05 eV per atom and volumes by 1.5% on average. Its competing phases and elements may have used any of our builds. Put on one zero, their energies agreed within 0.13 meV per atom in nine of ten, but about one magnetic run in fifty ended in another state."}, "notes": ["A learned potential took the relaxation's first steps, and DFT finished it. No distortion of lower symmetry was looked for, except any that an order of spins or orbitals brings, so the crystal may be unstable against one.", "The values with spin–orbit coupling rest on a further run, with no atom moved. All the others leave it out.", "The hull is built from a list of measured and predicted phases of these elements, in the same method. Most of those were relaxed by a learned potential and then loosely by DFT, which in a few left the potential's cell as it was.", "In our tests the cohesive energies of 22 transition metals missed by 0.4 eV per atom on average, and a compound carries its elements' errors in proportion.", "The states at the Fermi level are averaged over about 0.1 eV.", "A label such as Ca1 counts that element's sites, in the structure's order.", "The formation energy is relative to fcc Ca, fcc Au and tetragonal In.", "Our list of phases has no other structure of this formula, so none was compared."], "structure": {"cell": {"a": 3.616, "c": 18.671}, "sites": [["Ca", "1a", 0, 0, 0], ["Ca", "2g", 0, 0, 0.193], ["Ca", "2g", 0, 0, 0.3855], ["Au", "2h", 0.5, 0.5, 0.0958], ["Au", "2h", 0.5, 0.5, 0.2904], ["In", "1d", 0.5, 0.5, 0.5]], "relaxed_in": "r²SCAN", "before_relaxation": {"source": "a calculated one from the Alexandria database", "space_group": "P4/mmm", "cell": {"a": 3.644, "c": 18.869}, "sites": [["Ca", "1a", 0, 0, 0], ["Ca", "2g", 0, 0, 0.192], ["Ca", "2g", 0, 0, 0.3838], ["Au", "2h", 0.5, 0.5, 0.0961], ["Au", "2h", 0.5, 0.5, 0.2896], ["In", "1d", 0.5, 0.5, 0.5]]}}, "values": {"formation_energy_eV_per_atom": -0.768, "energy_above_hull_meV_per_atom": 31, "cohesive_energy_eV_per_atom": 3.42, "band_gap_eV": 0.0, "states_at_fermi_level_per_eV_per_atom": 0.58, "unenhanced_sommerfeld_coefficient_mJ_per_K2_per_mol_of_atoms": 1.37, "density_g_per_cm3": 7.5, "volume_Å3_per_atom": 24.41, "magnetic_order": "none", "formation_energy_with_spin_orbit_eV_per_atom": -0.773, "band_gap_with_spin_orbit_eV": 0.0, "states_at_fermi_level_with_spin_orbit_per_eV_per_atom": 0.6, "dimensions_of_bonding": 3, "is_polar": false, "nearest_neighbours_Å": {"Ca–Au": 3.11, "Ca–In": 3.33}, "neighbours": {"Ca1": "8 Au at 3.12 Å and 6 Ca (2 at 3.60 and 4 at 3.62 Å)", "Ca2": "8 Au (4 at 3.13 and 4 at 3.14 Å) and 6 Ca (2 at 3.60 and 4 at 3.62 Å)", "Ca3": "4 Au at 3.11 Å, 4 In at 3.33 Å and 5 Ca (1 at 3.60 and 4 at 3.62 Å)", "Au1": "8 Ca (4 at 3.12 and 4 at 3.13 Å) and 6 Au (1 at 3.58, 4 at 3.62 and 1 at 3.63 Å)", "Au2": "8 Ca (4 at 3.11 and 4 at 3.14 Å) and 5 Au (4 at 3.62 and 1 at 3.63 Å)", "In": "8 Ca at 3.33 Å and 4 In at 3.62 Å"}, "shortest_distances_of_other_pairs_Å": {"Au–In": 3.91}, "lowest_mixture_of_other_formulas": [{"formula": "CaAu", "space_group": "P2_1/m", "share_of_atoms": 0.8, "formation_energy_eV_per_atom": -0.853, "structure_is_by_analogy": true}, {"formula": "CaIn", "space_group": "I4/mmm", "share_of_atoms": 0.2, "formation_energy_eV_per_atom": -0.586, "structure_is_from": "the Materials Project"}], "energy_above_that_mixture_meV_per_atom": 31}, "notes_on_the_results": {"notes": ["The relaxed crystal is itself among the listed phases, one from Alexandria.", "No lower state came from starting with parallel spins."]}, "run_times": {"relaxation_and_ground_state": ["The learned potential PET-MAD, first guess at the structure, which DFT may not use (10 atoms): 14 s on 4 vCPUs (AMD EPYC).", "r²SCAN single point, 5 runs (10 atoms): from 10 s (128 k-points, light settings) to 21 s (392 k-points) on 4 vCPUs (Intel Xeon), summing to 80 s.", "r²SCAN relaxation, 2 runs (10 atoms, 4 steps): 8 s (162 k-points) and 11 s (392 k-points) on 16 vCPUs (Intel Xeon).", "r²SCAN single point with band energies (10 atoms, 256 k-points, bands at 124 k-points): 9 s on 16 vCPUs (AMD EPYC).", "r²SCAN single point with density of states (10 atoms, 98 k-points, 784-point k-mesh for the density of states): 31 s on 4 vCPUs (Intel Xeon).", "r²SCAN+SOC single point with density of states (10 atoms, 98 k-points, 784-point k-mesh for the density of states): 36 s on 16 vCPUs (Intel Xeon).", "Together these used 25 vCPU-minutes."]}}